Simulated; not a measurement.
{"formula": "Ba3ZnO4", "space_group": "R-3c", "property": "Seebeck coefficient against doping and temperature", "of": {"carriers": "holes"}, "method": {"name": "Boltzmann equation at a constant relaxation time, on r²SCAN's bands with spin–orbit coupling", "program": "The DFT code and BoltzTraP2 26.3.1"}, "notes": ["BoltzTraP2 interpolated the bands from 82 k-points that symmetry leaves distinct, and misses further points near the edges by about 1 meV.", "Each mass is that of one parabolic band with as many holes and the same conductivity or Seebeck coefficient.", "The values without an axis are for grains of all orientations side by side.", "While one sign of carrier conducts, the coefficient depends on how the relaxation time changes with energy, and not on its length. The second set of values has scattering in proportion to the density of states, which in doped crystals missed measurements by more, nearly always falling short, and sometimes had the wrong sign.", "Doping only moves the Fermi level in the static crystal's bands, which is crude at 10²¹ per cm³. Phonon drag and polarons are left out, and whether the crystal can be so doped or so heated isn't calculated.", "The remaining notes are on the crystal's structure and ground state.", "The gap in r²SCAN is typically 20 to 30% too narrow, by our tests."], "caution": "Some of these results are doubtful; see the notes after them.", "values": {"net_doping_per_cm3": [1e+18, 1e+19, 1e+20, 1e+21], "seebeck_coefficient_microvolt_per_K": {"300 K": [670, 472, 279, 111], "600 K": [758, 560, 362, 173], "900 K": [800, 602, 404, 209]}, "seebeck_coefficient_with_scattering_by_density_of_states_microvolt_per_K": {"300 K": [580, 383, 200, 64], "600 K": [692, 494, 298, 121], "900 K": [748, 550, 353, 164]}, "seebeck_coefficient_by_axis_microvolt_per_K": {"a": {"300 K": [668, 470, 277, 108], "600 K": [754, 555, 358, 168], "900 K": [795, 597, 399, 203]}, "c": {"300 K": [679, 481, 289, 121], "600 K": [774, 576, 378, 190], "900 K": [817, 619, 421, 226]}}, "conductivity_over_relaxation_time_1e18_per_ohm_m_s": {"300 K": [0.016, 0.16, 1.6, 14], "600 K": [0.013, 0.13, 1.3, 12], "900 K": [0.01, 0.1, 1.0, 9.6]}, "conductivity_over_relaxation_time_by_axis_1e18_per_ohm_m_s": {"a": {"300 K": [0.02, 0.2, 2.0, 17], "600 K": [0.015, 0.15, 1.5, 14], "900 K": [0.012, 0.12, 1.2, 11]}, "c": {"300 K": [0.0093, 0.093, 0.93, 8.9], "600 K": [0.0083, 0.083, 0.82, 7.8], "900 K": [0.0072, 0.072, 0.71, 6.8]}}, "fermi_level_below_the_valence_band_top_eV": {"300 K": [-0.13, -0.07, 0.0, 0.09], "600 K": [-0.33, -0.21, -0.09, 0.05], "900 K": [-0.55, -0.37, -0.19, 0.0]}, "conductivity_mass_in_electron_masses": {"300 K": [1.7, 1.7, 1.7, 2.0], "600 K": [2.2, 2.2, 2.2, 2.4], "900 K": [2.7, 2.7, 2.7, 2.9]}, "seebeck_mass_in_electron_masses": {"300 K": [3.9, 3.9, 4.0, 4.1], "600 K": [3.9, 3.9, 3.9, 3.8], "900 K": [3.6, 3.6, 3.6, 3.5]}, "highest_power_factor_over_relaxation_time_1e10_W_per_m_K2_s": {"300 K": 19, "600 K": 35, "900 K": 42}, "doping_at_that_power_factor_per_cm3": {"300 K": 6e+20, "600 K": 1e+21, "900 K": 1e+21}, "seebeck_coefficient_at_that_power_factor_microvolt_per_K": {"300 K": 149, "600 K": 173, "900 K": 209}, "gap_of_these_bands_eV": 2.51}, "structure": {"cell": {"a": 7.904, "c": 16.534}, "sites": [["Ba", "18e", 0.4118, 0, 0.25], ["Zn", "6a", 0, 0, 0.25], ["O", "6b", 0, 0, 0], ["O", "18e", 0.7624, 0, 0.25]], "relaxed_in": "r²SCAN", "starting_structure": "a calculated one, made by putting other elements into a structure from the Materials Project or the Crystallography Open Database and relaxing it with the learned potential PET-OMat"}, "ground_state": {"method": "r²SCAN", "program": "dft", "energy_above_hull_meV_per_atom": 27, "magnetic_order": "none"}, "notes_on_the_results": {"notes": ["The bands have a gap of 2.51 eV, against a gap of 2.52 eV without spin–orbit coupling.", "Within 0.3 eV of their top, the valence bands have maxima at Γ (one valley), at Γ (one valley, 0.02 eV lower), at a point near k = (0.23, 0.52, 0.52) (6 valleys, 0.21 eV lower) and at Γ (one valley, 0.29 eV lower). Here k is in the reciprocal axes of the conventional cell. Valleys with a barrier of under 15 meV between them count as one.", "The highest power factor is sought among the dopings of 10¹⁷ to 10²¹ per cm³ that give the coefficient the carriers' own sign, and leave the Fermi level within 0.5 eV of the gap. At 600 and 900 K it is still rising at one of those limits."], "on_the_method": {"known_error": "In our only tests with gaps over 1 eV in r²SCAN, on three oxides and TiCoSb, whose gaps reach 2.2 eV, it fell short of all 14 measured coefficients, typically by a third."}}, "run_times": {"this_property": ["r²SCAN+SOC single point with band energies, 2 runs (16 atoms, 50 k-points): 18 s (bands at 26 k-points) and 39 s (bands at 84 k-points) on 16 vCPUs (AMD EPYC).", "BoltzTraP2, band interpolation and Boltzmann transport (16 atoms, 14 bands, 82 irreducible k-points): 4 s on 4 vCPUs (Intel Xeon).", "BoltzTraP2, band interpolation and search for valleys (16 atoms, 14 bands, 82 irreducible k-points): 2 s on 4 vCPUs (Intel Xeon).", "Together these used 16 vCPU-minutes."]}}